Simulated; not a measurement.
{"material": "amorphous SiO₂/largely crystalline HfO₂ with an oxide layer of 75% Y and 25% Li", "family": "dipole layers between amorphous silica and largely crystalline hafnia", "design": {"dopant": "Li", "codopant": "Y", "share": 75}, "added_cations_1e14_per_cm2": {"Li": 1.81, "Y": 5.44}, "method": "Learned potentials made this structure. NEP89 quenched the two films, and PET-MAD relaxed them, and then, with every mass set to 25 u, melted the middle of the stack at 5000 K, held it at 3200 K for 4.5 ps, cooled it to 1400 K in 9 ps and then to 100 K, and relaxed it. r²SCAN at 500 eV (PAW, Γ point, dipole correction) then relaxed it for up to 12 steps, towards 0.12 eV/Å. Atoms tagged 0 stayed where the potentials put them, and those tagged 2 moved as one body. The undoped stacks' and crystalline oxides' values were calculated beforehand in the DFT code, with the same PAW files. A threshold shift is the vacuum step of a blank, which is the same stack with a layer of HfO₂, less this stack's.", "check_against_measurements": "This method missed its check: for six elements, differences between mean shifts were 0.32 V off, where 0.25 was allowed and predicting no change gives 0.44. That supports a large change's direction, and not its size. The other quantities are unchecked. No measured shift was compared for Li. Measured with Y alone, in other stacks: −0.14 V for 0.1 nm of its oxide, and −0.22 V for 0.7 nm (Zheng et al., IEEE Transactions on Electron Devices, 2022).", "limits": "There is no silicon channel, gate metal or fixed charge, and the layer was put at the interface by hand. The potentials have no explicit long-range electrostatics. PET-MAD's energies favour large dipoles more than r²SCAN's do, so it probably exaggerates differences between layers. The slab's free faces can set its gap. The melt's height is fixed by an assumed volume for each oxide, which the added thickness mostly repeats.", "note": "This is one small glass. Its step scatters from glass to glass by 0.6 to 1.2 V, depending on the layer, so only the mean of many is a prediction. A state's shares are as the DFT code divides it among the atoms, and another division would give other shares.", "zero_of_the_shifts": "The blank only adds HfO₂ to HfO₂, which should shift nothing, yet its vacuum step lies 0.26 ± 0.05 V from that of the stack with no layer, for an unknown cause. So the zero of these shifts is unsure by about that much, and those from the blank were mostly more negative than the measured ones.", "threshold_shift_of_all_cells_V": {"mean": -0.529, "standard_error": 0.073, "cells": 128, "mean_from_the_stack_with_no_layer": -0.265}, "r2SCAN": {"vacuum_step_hafnia_less_silica_eV": -1.098, "slab_gap_eV": 4.078, "highest_filled_state_shares": {"Si": 0.0, "O": 0.93, "Hf": 0.01, "Y": 0.04, "Li": 0.02}, "lowest_empty_state_shares": {"Si": 0.03, "O": 0.47, "Hf": 0.04, "Y": 0.45, "Li": 0.01}, "threshold_shift_V": -0.508, "largest_force_left_eV_per_angstrom": 0.076, "dopants": {"Li": {"effective_coordination_number": 3.85, "oxygen_bond_angstrom": 1.984, "share_of_its_oxygens_on_Si": 0.71, "share_of_its_oxygens_on_Hf": 0.29}, "Y": {"effective_coordination_number": 5.22, "oxygen_bond_angstrom": 2.24, "share_of_its_oxygens_on_Si": 0.44, "share_of_its_oxygens_on_Hf": 0.64}}, "Si_O_Si_bridges": 43, "oxygens_on_one_Si": 10, "O_O_bonds": 0}, "structure_from_the_learned_potentials": {"cell_angstrom": [10.5, 10.5, 29.0], "elements": "Si Si O O Si O O Si O Si Si Si O O O O Si Si O O O O Si O O O O O Si O Si O O O O O Si O Si O Si O O O O O O O O O Si O Si Si Si Si O Si O O O O O Si Si O O O O O O Si O Hf O Hf O O O O O O O O O Hf O Hf Hf O O O O O O Hf Hf O Hf Hf O O O O O O Hf Hf O Hf Hf Hf O O Hf O Hf O O Hf O Hf O O Hf Hf O Hf O O O O O O Hf O O O O Hf O Hf O O O O O Y Li O O Y Y Y Y Y O O O O Li O", "tags": "011000010001101000101101010110100101011010111000000101110001111011010101222121111121211212211212111121122221112122212222222212112221112211221111111111111111111111", "positions_angstrom": [[4.136, 7.156, 6.547], [0.815, 2.965, 14.67], [4.538, 5.766, 13.984], [8.192, 3.64, 8.866], [0.783, 10.255, 6.199], [3.46, 0.611, 9.231], [5.888, 6.121, 8.766], [5.013, 7.294, 14.033], [10.328, 5.417, 8.144], [1.398, 2.364, 6.693], [1.23, 7.497, 6.118], [9.801, 3.079, 11.94], [9.898, 4.672, 12.204], [1.045, 3.868, 6.269], [3.31, 2.479, 10.792], [9.166, 0.664, 9.064], [3.33, 0.616, 7.624], [4.938, 7.411, 9.163], [7.799, 5.113, 13.808], [4.761, 0.127, 7.085], [6.437, 0.114, 16.443], [5.872, 3.345, 10.441], [5.347, 4.935, 7.744], [3.243, 10.482, 11.789], [4.253, 4.158, 8.653], [8.001, 9.562, 13.948], [7.31, 9.97, 7.3], [1.536, 6.385, 9.905], [9.431, 8.173, 11.318], [4.71, 5.647, 6.428], [7.468, 3.725, 10.389], [0.608, 2.029, 8.074], [0.932, 1.259, 5.564], [1.182, 0.628, 10.297], [3.703, 7.352, 8.106], [2.224, 6.455, 12.41], [5.804, 9.42, 7.368], [5.832, 10.002, 12.306], [8.478, 5.475, 12.414], [8.168, 1.87, 6.919], [0.05, 1.477, 9.489], [9.794, 10.191, 6.796], [8.219, 2.776, 11.519], [6.381, 7.636, 13.226], [3.619, 4.897, 11.038], [0.265, 6.257, 5.675], [1.03, 7.616, 7.748], [5.348, 8.243, 6.3], [2.071, 10.156, 7.218], [5.714, 8.797, 8.872], [7.937, 3.423, 7.292], [10.474, 2.729, 10.514], [8.584, 0.428, 7.542], [2.749, 0.945, 10.6], [4.278, 3.667, 10.206], [2.802, 6.346, 10.921], [6.418, 3.913, 7.115], [10.377, 4.962, 6.582], [2.784, 7.264, 5.69], [4.098, 7.333, 10.562], [9.651, 7.551, 9.803], [7.619, 5.225, 11.042], [3.934, 8.473, 13.466], [0.256, 6.779, 8.913], [7.105, 9.059, 12.736], [9.156, 6.964, 12.454], [2.973, 2.084, 6.994], [7.988, 8.916, 11.36], [0.846, 8.879, 5.348], [0.218, 8.81, 12.004], [8.918, 4.305, 6.337], [4.326, 9.994, 12.878], [3.476, 0.42, 23.588], [10.096, 7.418, 22.124], [5.962, 2.169, 21.824], [8.593, 5.542, 19.524], [5.96, 5.668, 21.832], [4.484, 7.426, 19.989], [10.316, 2.162, 18.038], [7.637, 0.635, 19.137], [4.476, 5.746, 17.784], [3.408, 0.69, 16.696], [0.711, 9.166, 21.832], [7.571, 3.588, 19.213], [0.708, 5.669, 21.838], [0.765, 7.514, 17.162], [9.946, 0.338, 20.061], [2.183, 2.169, 23.216], [5.897, 0.113, 18.367], [8.724, 3.917, 23.593], [8.685, 2.174, 21.629], [9.81, 5.643, 17.898], [1.608, 9.373, 17.06], [3.438, 2.175, 21.632], [6.96, 8.791, 18.66], [10.096, 3.918, 22.121], [3.45, 2.324, 19.43], [9.978, 7.403, 15.513], [0.74, 4.028, 18.223], [8.929, 2.113, 19.516], [5.961, 9.167, 21.829], [9.674, 8.925, 17.725], [9.973, 3.97, 19.971], [3.436, 9.166, 21.636], [3.474, 3.918, 23.591], [8.682, 5.667, 21.636], [2.182, 5.667, 23.221], [3.15, 9.189, 19.534], [4.435, 9.024, 17.92], [8.805, 9.243, 19.476], [2.182, 9.167, 23.22], [1.475, 0.939, 17.28], [8.725, 0.421, 23.583], [8.723, 7.418, 23.594], [7.431, 9.166, 23.217], [9.466, 7.38, 20.013], [10.099, 0.418, 22.116], [6.283, 3.917, 23.642], [3.433, 5.667, 21.634], [7.433, 2.169, 23.213], [3.473, 7.417, 23.589], [4.849, 0.419, 22.118], [6.286, 0.42, 23.642], [1.033, 3.916, 23.648], [3.199, 5.834, 19.438], [7.431, 5.667, 23.219], [2.359, 2.799, 17.692], [5.943, 4.097, 17.985], [1.036, 0.419, 23.642], [1.033, 7.42, 23.652], [6.283, 7.419, 23.645], [1.871, 5.645, 17.594], [4.639, 0.37, 20.003], [2.237, 0.542, 19.251], [4.845, 3.918, 22.117], [8.685, 9.164, 21.634], [4.642, 4.014, 19.887], [1.977, 7.596, 19.17], [0.711, 2.17, 21.829], [4.846, 7.416, 22.118], [5.202, 2.118, 18.133], [5.817, 7.364, 17.7], [6.805, 5.954, 18.792], [2.099, 4.086, 19.749], [0.985, 1.545, 15.445], [7.347, 7.158, 16.433], [2.079, 7.326, 15.5], [4.977, 1.705, 15.751], [3.115, 4.753, 12.932], [4.814, 3.805, 16.037], [0.056, 4.019, 15.697], [8.766, 5.403, 15.823], [3.418, 9.215, 15.787], [3.184, 5.182, 15.8], [8.221, 9.034, 15.997], [0.738, 7.433, 13.587], [10.474, 2.482, 13.281], [7.256, 4.117, 16.534], [4.187, 0.357, 14.216], [4.988, 7.657, 15.654], [6.122, 4.66, 14.779], [2.213, 3.752, 14.32]]}, "structure_after_r2SCAN": {"cell_angstrom": [10.5, 10.5, 29.0], "elements": "Si Si O O Si O O Si O Si Si Si O O O O Si Si O O O O Si O O O O O Si O Si O O O O O Si O Si O Si O O O O O O O O O Si O Si Si Si Si O Si O O O O O Si Si O O O O O O Si O Hf O Hf O O O O O O O O O Hf O Hf Hf O O O O O O Hf Hf O Hf Hf O O O O O O Hf Hf O Hf Hf Hf O O Hf O Hf O O Hf O Hf O O Hf Hf O Hf O O O O O O Hf O O O O Hf O Hf O O O O O Y Li O O Y Y Y Y Y O O O O Li O", "tags": "011000010001101000101101010110100101011010111000000101110001111011010101222121111121211212211212111121122221112122212222222212112221112211221111111111111111111111", "positions_angstrom": [[4.136, 7.156, 6.547], [0.846, 3.092, 14.59], [4.558, 5.921, 13.802], [8.192, 3.64, 8.866], [0.783, 10.255, 6.199], [3.46, 0.611, 9.231], [5.888, 6.121, 8.766], [5.024, 7.446, 13.864], [10.328, 5.417, 8.144], [1.398, 2.364, 6.693], [1.23, 7.497, 6.118], [9.786, 3.21, 11.877], [9.903, 4.817, 12.018], [1.045, 3.868, 6.269], [3.291, 2.517, 10.766], [9.166, 0.664, 9.064], [3.33, 0.616, 7.624], [4.938, 7.411, 9.163], [7.821, 5.262, 13.648], [4.761, 0.127, 7.085], [6.362, 0.353, 16.175], [5.854, 3.41, 10.465], [5.347, 4.935, 7.744], [3.142, 10.528, 11.745], [4.253, 4.158, 8.653], [7.976, 9.768, 13.724], [7.31, 9.97, 7.3], [1.517, 6.407, 9.911], [9.393, 8.307, 11.167], [4.71, 5.647, 6.428], [7.446, 3.802, 10.366], [0.608, 2.029, 8.074], [0.932, 1.259, 5.564], [1.154, 0.67, 10.268], [3.703, 7.352, 8.106], [2.19, 6.537, 12.4], [5.804, 9.42, 7.368], [5.789, 10.147, 12.108], [8.497, 5.626, 12.26], [8.168, 1.87, 6.919], [0.021, 1.508, 9.479], [9.794, 10.191, 6.796], [8.197, 2.895, 11.519], [6.379, 7.8, 13.043], [3.576, 4.938, 11.015], [0.265, 6.257, 5.675], [1.03, 7.616, 7.748], [5.348, 8.243, 6.3], [2.071, 10.156, 7.218], [5.714, 8.797, 8.872], [7.937, 3.423, 7.292], [10.443, 2.775, 10.473], [8.584, 0.428, 7.542], [2.707, 0.998, 10.559], [4.26, 3.708, 10.207], [2.782, 6.396, 10.919], [6.418, 3.913, 7.115], [10.377, 4.962, 6.582], [2.784, 7.264, 5.69], [4.088, 7.36, 10.556], [9.62, 7.595, 9.703], [7.606, 5.337, 10.919], [3.929, 8.604, 13.324], [0.256, 6.779, 8.913], [7.078, 9.224, 12.536], [9.153, 7.121, 12.32], [2.973, 2.084, 6.994], [7.948, 9.038, 11.163], [0.846, 8.879, 5.348], [0.17, 9.0, 11.808], [8.918, 4.305, 6.337], [4.313, 10.116, 12.751], [3.449, 0.678, 23.311], [10.068, 7.676, 21.848], [5.935, 2.426, 21.547], [8.599, 5.798, 19.269], [5.932, 5.926, 21.555], [4.482, 7.675, 19.708], [10.306, 2.383, 17.803], [7.633, 0.891, 18.843], [4.47, 5.968, 17.55], [3.395, 0.886, 16.573], [0.683, 9.424, 21.555], [7.567, 3.842, 18.979], [0.681, 5.927, 21.561], [0.769, 7.734, 17.014], [9.935, 0.595, 19.789], [2.156, 2.427, 22.939], [5.877, 0.355, 18.112], [8.697, 4.175, 23.316], [8.658, 2.432, 21.352], [9.841, 5.933, 17.656], [1.773, 9.534, 17.177], [3.411, 2.433, 21.355], [6.994, 9.055, 18.358], [10.068, 4.176, 21.844], [3.443, 2.563, 19.184], [10.0, 7.645, 15.316], [0.731, 4.251, 17.953], [8.905, 2.364, 19.256], [5.933, 9.425, 21.552], [9.723, 9.258, 17.452], [9.964, 4.225, 19.692], [3.409, 9.424, 21.359], [3.446, 4.176, 23.314], [8.655, 5.925, 21.359], [2.154, 5.925, 22.944], [3.085, 9.413, 19.224], [4.469, 9.23, 17.69], [8.804, 9.511, 19.206], [2.154, 9.424, 22.943], [1.445, 1.12, 17.178], [8.697, 0.679, 23.306], [8.696, 7.676, 23.318], [7.404, 9.424, 22.94], [9.466, 7.646, 19.723], [10.072, 0.676, 21.839], [6.256, 4.175, 23.365], [3.406, 5.925, 21.358], [7.405, 2.427, 22.936], [3.446, 7.675, 23.312], [4.821, 0.677, 21.841], [6.258, 0.678, 23.365], [1.006, 4.174, 23.371], [3.191, 6.053, 19.213], [7.403, 5.925, 22.942], [2.341, 3.003, 17.44], [5.946, 4.337, 17.768], [1.008, 0.677, 23.366], [1.006, 7.678, 23.375], [6.255, 7.676, 23.368], [1.88, 5.88, 17.375], [4.616, 0.604, 19.722], [2.204, 0.838, 19.12], [4.818, 4.176, 21.84], [8.658, 9.422, 21.357], [4.639, 4.261, 19.64], [1.941, 7.751, 19.054], [0.684, 2.428, 21.552], [4.818, 7.674, 21.842], [5.21, 2.367, 17.891], [5.826, 7.579, 17.507], [6.789, 6.198, 18.617], [2.095, 4.295, 19.492], [0.975, 1.637, 15.304], [7.383, 7.374, 16.241], [2.073, 7.627, 15.372], [4.883, 1.952, 15.548], [3.108, 4.819, 12.868], [4.848, 4.049, 15.838], [0.13, 4.189, 15.609], [8.798, 5.661, 15.616], [3.46, 9.418, 15.654], [3.207, 5.398, 15.627], [8.18, 9.28, 15.786], [0.76, 7.745, 13.451], [10.451, 2.674, 13.234], [7.295, 4.405, 16.348], [4.185, 0.502, 14.067], [5.009, 7.826, 15.471], [6.176, 4.847, 14.642], [2.272, 3.819, 14.236]]}, "run_times": ["melt and quench of 2 cells with the learned potential PET-MAD, 64 runs (162 atoms): 1,920 to 5,790 s each on 4 vCPUs (AMD EPYC, Intel Xeon).", "r²SCAN relaxation, 128 runs (162 atoms): 92 to 1,271 s each on 16 vCPUs (AMD EPYC, Intel Xeon).", "HSE06 single point, 4 runs (162 atoms): 438 to 804 s each on 16 vCPUs (AMD EPYC, Intel Xeon)."]}